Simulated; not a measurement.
{"film": "amorphous Ga–Zn oxide (Ga:Zn = 5:1)", "defect": "an oxygen vacancy", "series": "Oxygen vacancies in amorphous Ga–Zn oxide (Ga:Zn = 5:1), from site to site", "method": "Plane-wave PAW DFT in our DFT code, at the one k-point (¼, ¼, ¼) and at the film's own fixed lattice. r²SCAN found the structures, with the middle of a smooth cutoff at 330 eV in the searches and then at 540 eV. HSE06, DD-PBE0 and HISS are single points at those structures, at 510 eV. DD-PBE0 has 1/ε∞ = 0.309 of exact exchange, by the film's calculated ε∞, and HISS is a double range-separated hybrid. An even number of electrons was relaxed without spin, and then tested for a lower magnetic state in r²SCAN, but in the hybrids only at saddles with a narrow gap. \"HSE06, relaxed\" is no single point, but has each structure converged again in HSE06. At each charge DFT relaxed starting structures about the site, and for a full shell that stayed there a learned potential proposed more. The lowest form at the site was taken, which needn't be the lowest in the cell. Where hops were searched, it then settled, step by step, into any lower minimum that it reaches with its electrons kept, either over less than 0.2 eV or, if that minimum is no hop away, by a way no higher than its lowest hop. Values are for the settled form unless they say otherwise. A vacancy lies at that O site of the perfect film which is left over when all O are matched to those by the least movement, so it can move while trapped electrons stay on some of the same metals. An ionised one often settles at another site, and its main level then includes that move. Annealing, which wasn't done, would let an ionised one find lower sites and the glass close up further about it, and so raise its levels. A formation energy has the Fermi level at the conduction edge, counts O from ½O₂ and H from ½H₂ at rest, and has Kumagai and Oba's correction for a charge's images. A level (q/q′) is the Fermi level at which those charges tie. Levels are counted from the same method's conduction edge in the perfect cell, with its atoms at rest, so a negative one is in the gap and a positive one in the band. That edge is at Γ, from a 2×2×2 mesh. Electrons that spread over more than a quarter of the atoms are the band's, and give no value. Atoms' shares and charges, lengths and harmonic wavenumbers are r²SCAN's. A free energy adds the ideal gas and three modes for each atom that comes or goes, and no other change in the film's vibrations or edges. To see whether the glass itself had relaxed, each full shell's form was undone, with any missing O put back in the best of up to 25 holes. A form one hop away wasn't, and may include such a gain. It's the end of one of the lowest few hops, and others may end lower. In, Ga and Zn count as bonded to O within 2.65, 2.35 and 2.5 Å, and to H within 2.45, 2.2 and 2.25. A bond to O is broken or made if it passes that by 0.15 Å on both sides. Coordinates are in Å from the O, the vacant site, the H or the middle of two H.", "film's_making": "The film is modelled by 8 cubic, periodic and stoichiometric cells of 174 atoms, with no surface and no hydrogen of their own. A learned potential cooled each from a melt, at 10 K/ps from 1,900 to 700 K, at no pressure. r²SCAN relaxed the cells to zero pressure, though a cube keeps a shear stress of about 1 GPa, and aged them: it put a vacancy (neutral, and +2) or a proton at each O, or a hydride beside each metal atom, relaxed, undid that and relaxed again, and kept any form that was over 0.04 eV lower with no O–O or metal–metal bond. A wider search can still find lower ones. A sputtered or ALD film isn't made so, and its structure may differ.", "known_errors": "At 34 sites r²SCAN's search was repeated with twice the effort and another seed. Of their 60 forms, 49 kept their energy within 0.05 eV. Seven came out lower, by up to 0.4 eV (about 30% of r²SCAN's gap), and four higher, by up to 0.75. Forms in five compositions were relaxed again in cells eight times as large, in r²SCAN at the lower cutoff and with no new search. Some bare vacancies then gave their electrons to the band, and fell by 0.4 to 1.5 eV (30% of r²SCAN's gap or more), so the small cell can hold forms that a film wouldn't. They were all three neutral ones whose filled level lay within 0.3 eV of the conduction edge, three of 13 from there to 0.7, and seven of nine at +1 within 0.6, but none of 13 deeper forms. With electrons kept at the defect, 39 levels moved by 0.05 eV (root mean square; 4% of that gap), and 81 formation energies by 0.06, but 20 others, in which more than five atoms move over 0.5 Å, by 0.18 (15%). At the same structures, 16 r²SCAN levels differed in VASP by 0.04 eV, and 40 formation energies by 0.07 (root mean squares; 3 and 5% of the gap). From each method's conduction edge, 29 levels lay on average 0.57 eV higher in r²SCAN than in the RPA with G₀W₀'s edge, and 0.40 higher in HSE06 (19 and 14% of G₀W₀'s gap). DD-PBE0's and HISS's differed from the RPA's by 2 and 5% of it (root mean squares), though their gaps are 17% wider. Where the ionised vacancy barely stays at its site, how far it settles depends on the search. ", "lab_check": "We found no measured thermodynamic level or formation energy of this defect in an amorphous film, so those and their trends with composition are unchecked. In crystalline ZnO, each method makes the vacancy deep, with no stable +1 charge, as is observed. Its filled level's depth there was 32% (1.0 eV) less than its absorption peak's energy in HSE06, which misses our bar of 0.8 eV, and 9 to 11% less in DD-PBE0 and HISS. With no bar set, 53 neutral vacancies' filled levels in amorphous InGaZnO₄ were compared with the mean optical depths of states in two sorts of transistor, which were put down to vacancies only by comparison with DFT. On average HSE06's were 17 and 31% too shallow, DD-PBE0's 36 and 13% too deep, and HISS's within 15%. HSE06's gap of amorphous InGaZnO₄ is 21% under measured ones, and DD-PBE0's and HISS's are 8 to 9% over.", "cell": {"atoms": "Ga60 Zn12 O102", "side_Å": 12.77, "film's_density_g/cm³": 5.2}, "site": "cell 1, site 122 (Ga2Zn2), an O that was chosen at random, apart from its cell's others", "that_O_in_the_perfect_film": {"its_metals_(and_how_many_O_each_has)": "Ga at 1.87 Å (4 O), Ga at 1.87 Å (5 O), Zn at 2.18 Å (5 O), Zn at 2.47 Å (5 O)", "Bader_charge_e": -1.3, "electron's_potential_energy_over_the_mean_at_O_eV": -0.21, "atoms_within_3.5_Å_xyz": "O 0.00 0.00 0.00; Ga -1.70 0.03 -0.79; Ga 0.58 -0.88 1.55; Zn 0.70 2.05 0.25; Zn 0.84 -0.01 -2.32; O -1.27 -0.63 2.23; O 1.80 1.51 -1.44; O 2.56 -0.43 1.08; O -1.23 -0.51 -2.51; O -2.13 1.76 -1.11; O -0.41 2.35 1.88; O 1.81 -1.66 -2.04; O -2.96 -1.19 -0.19; Ga -1.58 1.15 2.60; O 1.08 -0.11 3.28"}, "cell's_gap_eV": {"r²SCAN": 2.16, "HSE06": 3.38, "DD-PBE0": 4.69, "HISS": 4.34, "HSE06, relaxed": 3.43}, "calculated_static_permittivity_in_the_correction": 11.0, "charges": [{"charge": "+2", "starting_structures": "27, of which 1 went to another place or bonding", "film's_change": {"furthest_move": "Ga by 1.21 Å", "move_over_0.5_Å": "3 Ga, 3 O and 1 Zn", "bonds_broken": "3 Ga–O", "bonds_made": "3 Ga–O"}, "atoms_within_3.5_Å_xyz": "O -0.99 -0.45 1.44; Ga 0.71 -1.15 1.78; Ga -2.19 0.10 -1.05; Zn 0.80 0.02 -2.41; O 2.32 -0.53 1.06; O 1.64 1.53 -1.35; Zn 0.89 2.52 0.29; O -1.17 -0.48 -2.44; O -2.10 1.85 -1.12; O 1.76 -1.58 -1.89; Ga -1.45 1.16 2.41; O -0.30 2.44 1.85; O -3.05 -1.25 -0.27; Ga -2.57 -1.53 1.49", "formation_energy_eV": {"r²SCAN": 5.26, "HSE06": 5.62, "DD-PBE0": 6.82, "HISS": 6.79, "HSE06, relaxed": 5.63}, "of_which_the_images'_correction_in_r²SCAN_eV": 0.48, "a_lower_form_one_hop_away": {"hop": "the vacancy moves", "barrier_in_r²SCAN_eV": 0.89, "formation_energy_eV": {"r²SCAN": 5.02, "HSE06": 5.31, "DD-PBE0": 6.45, "HISS": 6.28, "HSE06, relaxed": 5.35}}}, {"charge": "+1", "starting_structures": "4", "trapped_electrons": {"of_the_highest_filled_level": "Ga with 4 O has 34% (and gains 0.50 e)"}, "film's_change": {"furthest_move": "O by 1.05 Å", "move_over_0.5_Å": "3 O", "bonds_broken": "2 Ga–O", "bonds_made": "1 Ga–O"}, "trapped_electrons'_Kohn–Sham_level_eV": {"r²SCAN": -0.77, "HSE06": -1.3, "DD-PBE0": -2.39, "HISS": -1.81, "HSE06, relaxed": -1.47}, "formation_energy_eV": {"r²SCAN": 5.15, "HSE06": 5.28, "DD-PBE0": 5.93, "HISS": 6.03, "HSE06, relaxed": 5.27}, "of_which_the_images'_correction_in_r²SCAN_eV": 0.12}, {"charge": "0", "starting_structures": "35", "trapped_electrons": {"of_the_highest_filled_level": "Ga with 3 O has 21% (and gains 0.70 e), Ga with 3 O has 16% (and gains 0.55 e)", "closest_of_those_metals": "Ga–Ga at 2.80 Å, against 3.39 in the perfect film"}, "film's_change": {"furthest_move": "Ga by 0.36 Å", "bonds_broken": "1 Ga–O"}, "atoms_within_3.5_Å_xyz": "Ga -1.40 -0.09 -0.62; Ga 0.28 -0.90 1.47; Zn 0.86 2.35 0.35; Zn 0.92 -0.02 -2.47; O 1.70 1.48 -1.39; O -1.91 1.66 -0.97; O -1.13 -0.54 -2.44; O -1.43 -0.63 2.40; O 2.75 -0.30 0.98; O -0.46 2.34 1.85; O -2.93 -1.18 -0.16; O 1.84 -1.66 -2.06; O 1.03 -0.11 3.14; Ga -1.64 1.18 2.63", "trapped_electrons'_Kohn–Sham_level_eV": {"r²SCAN": -2.06, "HSE06": -2.85, "DD-PBE0": -4.03, "HISS": -3.56, "HSE06, relaxed": -2.86}, "formation_energy_eV": {"r²SCAN": 4.31, "HSE06": 4.15, "DD-PBE0": 4.26, "HISS": 4.55, "HSE06, relaxed": 4.15}, "a_lower_form_one_hop_away": {"hop": "the vacancy moves", "barrier_in_r²SCAN_eV": 0.96, "formation_energy_eV": {"r²SCAN": 3.82, "HSE06": 3.63, "DD-PBE0": 3.74, "HISS": 4.0, "HSE06, relaxed": 3.63}}}], "level_(+2/0)_from_the_conduction_edge_eV": {"r²SCAN": -0.47, "HSE06": -0.73, "DD-PBE0": -1.28, "HISS": -1.12, "HSE06, relaxed": -0.74}, "that_level_with_the_lower_forms_one_hop_away_eV": {"r²SCAN": -0.6, "HSE06": -0.84, "DD-PBE0": -1.36, "HISS": -1.14, "HSE06, relaxed": -0.86}, "stable_charge_at_the_conduction_edge,_before_any_hop": {"r²SCAN": "0", "HSE06": "0", "DD-PBE0": "0", "HISS": "0", "HSE06, relaxed": "0"}, "those_methods_agree_on_it": true, "levels_with_every_charge_at_the_chosen_site_eV": {"(+2/+1)": {"r²SCAN": -0.11, "HSE06": -0.34, "DD-PBE0": -0.89, "HISS": -0.76, "HSE06, relaxed": -0.36}, "(+1/0)": {"r²SCAN": -0.84, "HSE06": -1.13, "DD-PBE0": -1.66, "HISS": -1.48, "HSE06, relaxed": -1.12}}, "correlation_energy_U_there,_the_second_electron's_level_less_the_first's_eV": {"r²SCAN": -0.73, "HSE06": -0.78, "DD-PBE0": -0.77, "HISS": -0.72, "HSE06, relaxed": -0.76}, "notes": ["At charge +2, the film doesn't go back once the defect is undone, but in r²SCAN stays 0.09 eV over where it began."], "note_on_the_runs": "A run of rough relaxations has up to four, with the time of all and the steps of the longest.", "run_times": ["rough r²SCAN relaxations of a search, in our DFT code, 29 runs (173 to 174 atoms): 63 to 1,444 s each on 4 vCPUs (AMD EPYC, Intel Xeon).", "relaxations with a learned potential, and not DFT, 2 runs (173 atoms): 5 to 6 s each on one shared H100.", "r²SCAN relaxation and single point, in our DFT code, 5 runs (173 to 174 atoms): 164 to 592 s each on 8 vCPUs (AMD EPYC, Intel Xeon).", "single points in HSE06, DD-PBE0, HISS, with the search for lower states, in our DFT code, 4 runs (173 to 174 atoms): 37 to 112 s each on one H100.", "HSE06 relaxation and single point, in our DFT code, 4 runs (173 to 174 atoms): 22 to 45 s each on one H100.", "the molecule O₂ in each method, in our DFT code (2 atoms): 44 s on one H200.", "r²SCAN force constants by finite differences, in our DFT code (174 atoms): 180 s on 8 vCPUs (AMD EPYC).", "single points in r²SCAN, HSE06, DD-PBE0, HISS, with the search for lower states, in our DFT code (174 atoms): 123 s on one H100.", "single points in HSE06, with the search for lower states, in our DFT code (174 atoms): 44 s on one H100."]}